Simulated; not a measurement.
{"formula": "Gd3AlCrS7", "space_group": "P1", "property": "Bader charges", "method": {"name": "r²SCAN, with Bader's analysis of the density", "program": "our DFT code", "known_error": "In our tests on over 100 crystals, our DFT code's and VASP's mean charges of an element differed by 0.01 e in the median, and by about 0.3 e at most, in perchlorates, where our DFT code's match a calculation with all the electrons."}, "notes": ["Sites are numbered by element in the order of the structure's list, and are given only where an element's atoms differ by 0.05 e or more.", "A Bader charge is not an oxidation state: in a salt it's usually smaller, and in an alloy it also counts how the atoms share the space.", "Our own script averages the atoms' charges, and gives any maximum of the density on a bond between two like atoms of a non-metal or metalloid to those atoms.", "The remaining notes are on the crystal's structure and ground state.", "r²SCAN can choose the wrong magnetic order, or give one to a crystal that really has none.", "r²SCAN puts the magnetic metals Cr, Fe and Co too low in energy beside many of their compounds, so this crystal's energy above the hull may be too high."], "caution": "The crystal's structure or ground state is in some doubt; see the notes after the results.", "structure": {"cell": {"a": 6.152, "b": 9.715, "c": 9.724, "alpha": 119.65, "beta": 90.39, "gamma": 90.67}, "sites": [["Gd", "1a", 0, 0, 0], ["Gd", "1a", 0.0016, 0.3937, 0.9198], ["Gd", "1a", 0.0043, 0.467, 0.3915], ["Gd", "1a", 0.4991, 0.8487, 0.6201], ["Gd", "1a", 0.5025, 0.7726, 0.1497], ["Gd", "1a", 0.5049, 0.2437, 0.5439], ["Al", "1a", 0.4249, 0.2885, 0.1029], ["Al", "1a", 0.9251, 0.9563, 0.4381], ["Cr", "1a", 0.3257, 0.6232, 0.7759], ["Cr", "1a", 0.8252, 0.6262, 0.774], ["S", "1a", 0.06, 0.7206, 0.012], ["S", "1a", 0.0844, 0.7536, 0.6733], ["S", "1a", 0.102, 0.3841, 0.6348], ["S", "1a", 0.2696, 0.1433, 0.8634], ["S", "1a", 0.2734, 0.1956, 0.2507], ["S", "1a", 0.2749, 0.5281, 0.197], ["S", "1a", 0.2873, 0.9531, 0.4358], ["S", "1a", 0.5611, 0.8621, 0.9115], ["S", "1a", 0.5828, 0.4864, 0.8681], ["S", "1a", 0.602, 0.5213, 0.5353], ["S", "1a", 0.7698, 0.7171, 0.3478], ["S", "1a", 0.7734, 0.0522, 0.2929], ["S", "1a", 0.7751, 0.1006, 0.6777], ["S", "1a", 0.7872, 0.2871, 0.1024]], "relaxed_in": "r²SCAN", "starting_structure": "a calculated one from the Open Quantum Materials Database"}, "values": {"mean_charges_e": {"Gd": 1.96, "Al": 2.36, "Cr": 1.19, "S": -1.34}, "charges_of_unlike_sites_e": {"S1": -1.28, "S2": -1.26, "S3": -1.26, "S4": -1.4, "S5": -1.4, "S6": -1.4, "S7": -1.41, "S8": -1.28, "S9": -1.26, "S10": -1.26, "S11": -1.4, "S12": -1.4, "S13": -1.4, "S14": -1.41}, "mean_basin_volumes_Å3": {"Gd": 16.7, "Al": 4.9, "Cr": 10.6, "S": 26.7}}, "ground_state": {"method": "r²SCAN", "program": "our DFT code", "energy_above_hull_meV_per_atom": 4, "magnetic_order": "ferrimagnetic", "kind_of_order_is_decided_in_this_method": false}, "notes_on_the_results": {"notes": ["The remaining notes are on the crystal's structure and ground state.", "The crystal's relaxation began in space group P6_3 with 24 atoms in the primitive cell, and didn't keep that symmetry.", "The magnetic order is undecided, since the runs disagree on how the lowest states rank.", "Against the structure on which the magnetic orders were first compared, the lowest one's relaxation strains the crystal by up to 1.2% and shifts atoms by up to 0.14 Å.", "Without a U, the gap in r²SCAN of a compound with moments on an open d shell can be several times too narrow."]}, "run_times": {"this_property": ["Our DFT code, r²SCAN single point with Bader charges (24 atoms, 288 k-points, spin-polarised): 19 min on 16 vCPUs (AMD EPYC)."]}}